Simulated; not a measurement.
{"formula": "Mg4Pt2AgAu", "space_group": "R-3m", "property": "electric field gradients and quadrupole couplings", "method": {"name": "r²SCAN", "program": "dft", "known_error": "These runs use's own PAW data, which differ from the ground state's."}, "notes": ["The gradients are for atoms at rest. Vzz is the tensor's principal value of largest size. A coupling is the size of eQVzz/h, for the isotope's tabulated quadrupole moment Q (Stone, IAEA, INDC(NDS)-0833, 2021). A site's number counts its element's sites in the structure's order.", "Spin–orbit coupling is left out, which can move the gradients at and beside Pt and Au. In our tests it moved some heavy elements' by next to nothing, and Bi's in Bi₂Se₃ by over half."], "caution": "Some of these results are doubtful; see the notes after them.", "structure": {"cell": {"a": 4.535, "c": 22.226}, "sites": [["Mg", "6c", 0, 0, 0.126], ["Mg", "6c", 0, 0, 0.3759], ["Pt", "6c", 0, 0, 0.2513], ["Ag", "3a", 0, 0, 0], ["Au", "3b", 0, 0, 0.5]], "relaxed_in": "r²SCAN", "starting_structure": "a calculated one from the Alexandria database"}, "values": {"sites": {"Mg1": {"Vzz_1e21_V_per_m2": 0.21, "asymmetry": 0.0, "isotope": "25Mg", "quadrupole_coupling_size_MHz": 1.0, "highest_NQR_line_MHz": 0.301}, "Mg2": {"Vzz_1e21_V_per_m2": -0.21, "asymmetry": 0.0, "isotope": "25Mg", "quadrupole_coupling_size_MHz": 1.01, "highest_NQR_line_MHz": 0.303}, "Pt": {"Vzz_1e21_V_per_m2": null}, "Ag": {"Vzz_1e21_V_per_m2": 0.24, "asymmetry": 0.0}, "Au": {"Vzz_1e21_V_per_m2": -0.12, "asymmetry": 0.0, "Vzz_axis": "along c (towards a neighbouring Mg)", "isotope": "197Au", "quadrupole_coupling_size_MHz": 1.53, "highest_NQR_line_MHz": 0.764}}}, "ground_state": {"method": "r²SCAN", "program": "dft", "energy_above_hull_meV_per_atom": 10, "magnetic_order": "none"}, "notes_on_the_results": {"notes": ["In 10²¹ V/m², Vzz comes out as −0.39 (asymmetry 0.00) at Pt. That isn't given as a value, since it changes much with the k-points.", "At Au, a coarser mesh of k-points changes the gradient by 9%.", "By Löwdin's projections in the DFT code, Au's d orbitals hold 9.83 electrons, and dxy + dx²−y² − (dxz + dyz)/2 − dz² is 0.00, with z along the axis of Vzz. These counts move charge from anions to cations, so they compare only between sites with like neighbours, and to about 0.03 electron. A positive imbalance makes Vzz more positive, but uneven p orbitals, which aren't counted, often outweigh it.", "The gradient at Au is less sure than the known error says. Those of linear gold(I) were 11 to 38% too small, and those of square-planar gold(III) up to 1.9 mm/s off, most of all where the measured one is near zero.", "At Mg1, Mg2 and Ag, a coarser mesh of k-points may change the gradient by up to a quarter, or by 0.04 × 10²¹ V/m² where it is small."]}, "run_times": {"this_property": ["r²SCAN single point with electric field gradients (8 atoms, 2,916 k-points): 98 s on 4 vCPUs (Intel Xeon).", "r²SCAN single point with electric field gradients on a coarser k-mesh as a check (8 atoms, 1,372 k-points): 47 s on 4 vCPUs (Intel Xeon).", "r²SCAN single point (8 atoms, 864 k-points): 22 s on 4 vCPUs (AMD EPYC).", "Together these used 11 vCPU-minutes."]}}